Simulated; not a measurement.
{"formula": "ScNi7", "space_group": "Fm-3m", "property": "Bader charges", "method": {"name": "r²SCAN, with Bader's analysis of the density", "program": "our DFT code", "known_error": "In our tests on over 100 crystals, our DFT code's and VASP's mean charges of an element differed by 0.01 e in the median, and by about 0.3 e at most, in perchlorates, where our DFT code's match a calculation with all the electrons."}, "notes": ["Sites are numbered by element in the order of the structure's list, and are given only where an element's atoms differ by 0.05 e or more.", "A Bader charge is not an oxidation state: in a salt it's usually smaller, and in an alloy it also counts how the atoms share the space.", "Our own script averages the atoms' charges, and gives any maximum of the density on a bond between two like atoms of a non-metal or metalloid to those atoms.", "Electrons between the atoms, as in an electride, count as an atom's unless the density has a maximum there.", "The remaining notes are on the crystal's structure and ground state.", "r²SCAN can give a metal moments that are too large, or that the real one lacks, and can choose the wrong order."], "structure": {"cell": {"a": 7.147}, "sites": [["Sc", "4a", 0, 0, 0], ["Ni", "4b", 0.5, 0.5, 0.5], ["Ni", "24d", 0, 0.25, 0.25]], "relaxed_in": "r²SCAN", "starting_structure": "a calculated one from the Alexandria database"}, "values": {"mean_charges_e": {"Sc": 1.44, "Ni": -0.21}, "charges_of_unlike_sites_e": {"Ni1": 0.04, "Ni2": -0.25}, "mean_basin_volumes_Å3": {"Sc": 8.9, "Ni": 11.8}}, "ground_state": {"method": "r²SCAN", "program": "our DFT code", "energy_above_hull_meV_per_atom": 100, "magnetic_order": "ferromagnetic"}, "run_times": {"this_property": ["Our DFT code, r²SCAN single point with Bader charges (8 atoms, 1,024 k-points, spin-polarised): 42 s on 4 vCPUs (Intel Xeon)."]}}